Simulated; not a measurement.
{"formula": "TbSb2", "space_group": "Cmce", "property": "Mössbauer parameters", "of": {"nucleus": "121Sb"}, "method": {"name": "r²SCAN+rVV10", "program": "our DFT code", "known_error": "In our tests its isomer shifts missed 16 measured ones by 0.5 mm/s on average, and its quadrupole couplings missed 83 measured ones of various elements, three of them Sb's, by 10% in the median."}, "notes": ["The parameters are for atoms at rest. Velocities are for the γ ray of 37.13 keV. The coupling is eQVzz, for the ground level's tabulated quadrupole moment Q of −543 mb (Stone, IAEA, INDC(NDS)-0833, 2021). A site's number counts its element's sites in the structure's order.", "The isomer shift is against InSb, from the density at the nucleus by a straight line that is fitted to the measured shifts of 16 sites. In our tests that line put InSb itself at +0.47 mm/s, and not at zero. How well it ranks similar crystals hasn't been tested. Any hyperfine field from the 4f moments of Tb is left out.", "Spin–orbit coupling is left out, which can move the gradients at and beside Sb. In our tests it moved some heavy elements' by next to nothing, and Bi's in Bi₂Se₃ by over half.", "The remaining notes are on the crystal's structure and ground state.", "Tb is calculated as trivalent, with its 4f electrons held in the core, so their moment and levels are left out. Its PAW file is pslibrary's, regenerated with an added f projector that was set by agreement with VASP.", "The ground state's values with spin–orbit coupling are our DFT code's without it, plus the changes that VASP finds in r²SCAN, since our DFT code can't add it with our PAW files that hold 4f electrons in the core."], "structure": {"cell": {"a": 6.14, "b": 5.994, "c": 17.933}, "sites": [["Tb", "8f", 0, 0.1458, 0.1107], ["Sb", "8e", 0.25, 0.3775, 0.25], ["Sb", "8f", 0, 0.1408, 0.4368]], "relaxed_in": "r²SCAN+rVV10", "starting_structure": "a calculated one from the Materials Project"}, "values": {"sites": {"Sb1": {"isomer_shift_mm_per_s": -1.12, "quadrupole_coupling_mm_per_s": 15.84, "Vzz_1e21_V_per_m2": -36.1, "asymmetry": 0.01, "Vzz_axis": "along c"}, "Sb2": {"isomer_shift_mm_per_s": 0.32, "quadrupole_coupling_mm_per_s": -16.05, "Vzz_1e21_V_per_m2": 36.6, "asymmetry": 0.02, "Vzz_axis": "towards a neighbouring Sb"}}, "mean_isomer_shift_mm_per_s": -0.4}, "ground_state": {"method": "r²SCAN+rVV10", "program": "our DFT code", "energy_above_hull_meV_per_atom": 28, "magnetic_order_without_4f_moments": "none"}, "notes_on_the_results": {"notes": ["By Löwdin's projections, Sb1's valence shell holds 1.66 s and 3.38 p electrons, of which the p orbital along the axis of Vzz holds 1.38 electrons, and the two across it 1.00 each on average; Sb2's valence shell holds 1.59 s and 3.64 p electrons, of which the p orbital along the axis of Vzz holds 0.96 electrons, and the two across it 1.34 each on average. These counts move charge from anions to cations, so they compare only between sites with like neighbours, and to about 0.03 electron. In our tests such counts followed large changes of a gradient, but not always those of about 10%. In a few test crystals an s electron was worth about −19 mm/s of shift, and a p electron +1."]}, "run_times": {"this_property": ["Our DFT code, r²SCAN+rVV10 single point with electric field gradients, 2 runs (12 atoms): 16 s (288 k-points) and 23 s (576 k-points) on 16 vCPUs (AMD EPYC).", "Our DFT code, r²SCAN+rVV10 single point (12 atoms, 256 k-points): 18 s on 16 vCPUs (AMD EPYC).", "Together these used 15 vCPU-minutes."]}}